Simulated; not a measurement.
{"formula": "Cr3P", "space_group": "I-4", "property": "orbital make-up of the electronic states", "method": {"name": "r²SCAN, with Löwdin's projections of the states", "program": "our DFT code", "known_error": "In our tests on 61 crystals, our DFT code and VASP agreed within 0.05 eV on a centre and 1 point on a share nine times in ten, but another choice of orbitals often changes a share by 10 to 60% of itself, and typically moves a centre by 0.1 eV, or by 0.3 for an early metal's d and 0.7 for a metal's p."}, "notes": ["Our DFT code projects the states on free atoms' orbitals, made orthogonal by Löwdin's method, and our own script averages over energy, so counts and shares are approximate.", "A shell's centre is the mean energy of the middle 80% of its filled states, over all its element's atoms, and its marks are the means around their 10% and 90% points. Its count includes its share of the bonds, so a formally empty shell has one too.", "Energies are from the Fermi level, and states are counted down to −17 eV. A shell may have gaps between its marks, so its centre is a mean and needn't be a level. Weight in a distant band can pull a mark far out, and the centre too.", "Densities of states are of both spins, and are converged to about 5%, except beside narrow peaks and in dips. Those at the Fermi level are averaged over about 0.1 eV, so beside a steep edge they take in its tail.", "The rest of the states lies in shells that aren't named, such as most elements' outer s, or in no orbital, as between the atoms. Most metals' empty p shells aren't projected on, so their neighbours' counts and shares take in part of that weight.", "The remaining notes are on the crystal's structure and ground state.", "r²SCAN puts the magnetic metals Cr, Fe and Co too low in energy beside many of their compounds, so one that has been made can seem unstable, most of all where that element is among its competing phases.", "A non-collinear magnetic order, of which none was calculated, may be lower.", "r²SCAN can give a metal moments that are too large, or that the real one lacks, and can choose the wrong order.", "r²SCAN's large moments on Cr made several metals' volumes over 5% too large in our tests."], "caution": "The crystal's structure or ground state is in some doubt; see the notes after the results.", "structure": {"cell": {"a": 9.484, "c": 4.594}, "sites": [["Cr", "8g", 0.0325, 0.1378, 0.259], ["Cr", "8g", 0.0782, 0.6071, 0.4944], ["Cr", "8g", 0.1666, 0.7157, 0.0235], ["P", "8g", 0.0482, 0.2027, 0.7572]], "relaxed_in": "r²SCAN", "starting_structure": "a calculated one from the Materials Project"}, "values": {"filled_shells": {"Cr 3d": {"electrons_per_atom": 5.1, "centre_eV": -2.25, "lower_mark_eV": -5.0, "upper_mark_eV": -0.7}, "P 3p": {"electrons_per_atom": 3.8, "centre_eV": -5.2, "lower_mark_eV": -6.8, "upper_mark_eV": -2.3}}, "states_at_the_fermi_level_per_eV_per_atom": 0.24, "mean_states_per_eV_per_atom_in_ranges_from_the_fermi_level": {"−1.5 to 0 eV": 0.89, "−0.3 to 0 eV": 0.6, "0 to 0.3 eV": 0.4, "0 to 1.5 eV": 0.83}, "shares_at_the_fermi_level_percent": {"Cr 3d": 85, "P 3p": 7, "the rest": 7}, "states_at_the_fermi_level_per_eV_per_atom_of_its_element": {"Cr 3d": 0.27, "P 3p": 0.067}}, "ground_state": {"method": "r²SCAN", "program": "our DFT code", "energy_above_hull_meV_per_atom": 49, "magnetic_order": "antiferromagnetic"}, "notes_on_the_results": {"notes": ["Within 1.5 eV of the Fermi level the density of states, per eV and atom and averaged over about 0.1 eV, is highest (1.23) at the lower end of that range. Within 1.5 eV of the Fermi level it is lowest (0.22) at +0.05 eV.", "The remaining notes are on the crystal's structure and ground state.", "In its magnetic order, a distortion shifts atoms by up to 0.04 Å, which is averaged out in the structure that is given."]}, "run_times": {"this_property": ["Our DFT code, r²SCAN single point with density of states (16 atoms, 9×9×9 k-mesh, 16×16×16 k-mesh for the density of states, spin-polarised): 20 min on 16 vCPUs (AMD EPYC)."]}}